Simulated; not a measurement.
{"formula": "MoFeSn", "space_group": "F-43m", "property": "Bader charges", "method": {"name": "r²SCAN, with Bader's analysis of the density", "program": "our DFT code", "known_error": "In our tests on over 100 crystals, our DFT code's and VASP's mean charges of an element differed by 0.01 e in the median, and by about 0.3 e at most, in perchlorates, where our DFT code's match a calculation with all the electrons."}, "notes": ["A Bader charge is not an oxidation state: in a salt it's usually smaller, and in an alloy it also counts how the atoms share the space.", "Our own script averages the atoms' charges, and gives any maximum of the density on a bond between two like atoms of a non-metal or metalloid to those atoms.", "The values leave out spin–orbit coupling.", "The remaining notes are on the crystal's structure and ground state.", "r²SCAN puts the magnetic metals Cr, Fe and Co too low in energy beside many of their compounds, so one that has been made can seem unstable, most of all where that element is among its competing phases.", "In an intermetallic compound, boride, carbide or silicide of a transition metal, the gap in r²SCAN can be too wide as well as too narrow."], "values": {"mean_charges_e": {"Mo": 0.53, "Fe": -0.6, "Sn": 0.07}, "mean_basin_volumes_Å3": {"Mo": 16.7, "Fe": 13.8, "Sn": 19.4}}, "structure": {"cell": {"a": 5.844}, "sites": [["Mo", "4a", 0, 0, 0], ["Fe", "4c", 0.25, 0.25, 0.25], ["Sn", "4b", 0.5, 0.5, 0.5]], "relaxed_in": "r²SCAN", "starting_structure": "a calculated one from the Open Quantum Materials Database"}, "ground_state": {"method": "r²SCAN", "program": "our DFT code", "energy_above_hull_meV_per_atom": 228, "magnetic_order": "none"}, "run_times": {"this_property": ["Our DFT code, r²SCAN single point with Bader charges (3 atoms, 9×9×9 k-mesh): 10 s on 4 vCPUs (AMD EPYC)."]}}